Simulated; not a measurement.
{"formula": "YNi4In6", "space_group": "I-42m", "property": "Bader charges", "method": {"name": "r²SCAN, with Bader's analysis of the density", "program": "our DFT code", "known_error": "In our tests on over 100 crystals, our DFT code's and VASP's mean charges of an element differed by 0.01 e in the median, and by about 0.3 e at most, in perchlorates, where our DFT code's match a calculation with all the electrons."}, "notes": ["Sites are numbered by element in the order of the structure's list, and are given only where an element's atoms differ by 0.05 e or more.", "A Bader charge is not an oxidation state: in a salt it's usually smaller, and in an alloy it also counts how the atoms share the space.", "Our own script averages the atoms' charges, and gives any maximum of the density on a bond between two like atoms of a non-metal or metalloid to those atoms.", "Electrons between the atoms, as in an electride, count as an atom's unless the density has a maximum there."], "values": {"mean_charges_e": {"Y": 1.63, "Ni": -0.58, "In": 0.12}, "charges_of_unlike_sites_e": {"In1": 0.16, "In2": 0.1}, "mean_basin_volumes_Å3": {"Y": 17.0, "Ni": 15.1, "In": 22.0}}, "structure": {"cell": {"a": 6.631, "c": 9.511}, "sites": [["Y", "2a", 0, 0, 0], ["Ni", "8i", 0.1655, 0.1655, 0.4316], ["In", "4c", 0, 0.5, 0], ["In", "8i", 0.1793, 0.1793, 0.7109]], "relaxed_in": "r²SCAN", "starting_structure": "a calculated one from the Alexandria database"}, "ground_state": {"method": "r²SCAN", "program": "our DFT code", "energy_above_hull_meV_per_atom": 0, "magnetic_order": "none"}, "run_times": {"this_property": ["Our DFT code, r²SCAN single point with Bader charges (11 atoms, 432 k-points): 62 s on 4 vCPUs (AMD EPYC)."]}}